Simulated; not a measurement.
{"formula": "NaLi3BaB6O12", "space_group": "R-3", "property": "effective masses", "method": {"name": "r²SCAN without spin–orbit coupling or phonons, as the bare bands' conductivity masses, averaged over each edge's carriers at 300 K", "program": "The DFT code and BoltzTraP2 26.3.1", "known_error": "We have no test on bands as narrow as its holes', whose masses depend strongly on the functional, and whose real carriers often hop as small polarons, while in our tests the electrons' masses of 12 semiconductors were 8% off HSE06's."}, "notes": ["A carrier's mass is the harmonic mean over directions.", "The distance to the next band is the least at one k-point, among the states within 0.1 eV of the edge.", "Values are capped at 50 mₑ. A heavier mass is only rough, and the interpolation's noise can make it far too light.", "The remaining notes are on the crystal's structure and ground state.", "The gap in r²SCAN is typically 20 to 30% too narrow, by our tests."], "structure": {"cell": {"a": 9.433, "c": 18.661}, "sites": [["Na", "6c", 0, 0, 0.1684], ["Li", "18f", 0.0456, 0.2737, 0.0534], ["Ba", "6c", 0, 0, 0.3512], ["B", "18f", 0.0135, 0.6082, 0.4178], ["B", "18f", 0.0229, 0.4949, 0.1617], ["O", "18f", 0.0154, 0.5135, 0.3647], ["O", "18f", 0.0198, 0.7958, 0.5371], ["O", "18f", 0.0368, 0.7976, 0.1193], ["O", "18f", 0.0785, 0.4913, 0.8952]], "relaxed_in": "r²SCAN", "starting_structure": "a calculated one from the Materials Project"}, "values": {"electron_mass_mₑ": 0.66, "electron_masses_by_direction_mₑ": {"in the ab plane": 0.64, "along c": 0.69}, "electron_density_of_states_mass_mₑ": 0.64, "effective_density_of_conduction_states_at_300_K_per_cm3": 1.3e+19, "conduction_bottom_at": "Γ", "distance_to_the_next_conduction_band_eV": 0.84, "hole_mass_mₑ": 6.8, "hole_masses_by_direction_mₑ": {"in the ab plane": 4.6, "along c": "over 50"}, "hole_density_of_states_mass_mₑ": 8.0, "effective_density_of_valence_states_at_300_K_per_cm3": 5.7e+20, "valence_top_at": "Γ", "distance_to_the_next_valence_band_eV": 0.02}, "ground_state": {"method": "r²SCAN", "program": "dft", "energy_above_hull_meV_per_atom": 0, "magnetic_order": "none"}, "notes_on_the_results": {"notes": ["Holes, whose edge lies at Γ: 4.60 mₑ in the ab plane and 120 along c, with a harmonic mean of 6.77. Their density-of-states mass, with all bands and valleys, is 8.04 mₑ. At the edge's own wavevector, the next band lies 0.11 eV lower. Among the states within 0.1 eV of the edge, that vertical distance falls to about 0.02 eV."]}, "run_times": {"this_property": ["r²SCAN single point with band energies, 5 runs (46 atoms, 3×3×3 k-mesh): from 15 s (bands at 23 k-points) to 58 s (bands at 320 k-points) on 16 vCPUs (AMD EPYC), summing to 3.0 min.", "BoltzTraP2, band interpolation and Boltzmann transport (46 atoms, 7 bands, 252 irreducible k-points): 4 s on 4 vCPUs (Intel Xeon).", "Together these used 49 vCPU-minutes."]}}